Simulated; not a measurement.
{"formula": "Ba5Bi2P", "space_group": "C2/c", "property": "surface energy and work function", "of": {"face": "(1 0 0)", "termination": "half a plane of Ba, with Ba at 1.71 Å and Bi at 1.93 Å beneath it as cut"}, "method": {"name": "r²SCAN+rVV10 on a slab", "program": "dft", "known_error": "In our r²SCAN tests on four faces of Fe and Ni, work functions were 0.25 to 1.0 eV too low, and Fe's mean surface energy matched measurement; other magnets' are untested."}, "notes": ["The slab was started in the crystal's magnetic order, and no other was tried at the face.", "The surface stress is rough: in our test on one face of a metal, it went from 0.8 to 1.9 N/m with the mesh and the thickness.", "The cut leaves half of one plane on each side, and a face that ends in a whole plane can have very different values.", "The cut breaks 10.8 Ba–Ba (4.18 to 4.30 Å) and 10.8 Ba–Bi (3.54 to 3.87 Å) bonds per nm², for the two new faces together.", "The slab is bare and stoichiometric. A learned potential (PET-OMat) chose its cut and starting positions, from which r²SCAN+rVV10 relaxed it, with its middle held. A reconstruction may have been missed, and no other thickness was tried.", "The values leave out spin–orbit coupling."], "caution": "The crystal's structure or ground state is in some doubt; see the notes after the results.", "values": {"surface_energy_J_per_m2": 0.51, "work_function_eV": 2.08, "tensile_surface_stress_averaged_over_directions_N_per_m": 0.7, "outer_atoms_move_out_from_slab_middle_A": {"Ba": 0.16}}, "structure": {"cell": {"a": 18.837, "b": 8.087, "c": 9.197, "beta": 93.84}, "sites": [["Ba", "4e", 0, 0.0796, 0.25], ["Ba", "8f", 0.0911, 0.3716, 0.9271], ["Ba", "8f", 0.2219, 0.0679, 0.307], ["Bi", "8f", 0.1026, 0.2121, 0.5676], ["P", "4c", 0.25, 0.25, 0]], "relaxed_in": "r²SCAN+rVV10", "starting_structure": "a calculated one from the Alexandria database", "slab": {"atoms": 64, "thickness_A": 18.8, "surface_cell": {"a": 8.09, "b": 18.39, "gamma": 90.0}}}, "ground_state": {"method": "r²SCAN+rVV10", "program": "dft", "energy_above_hull_meV_per_atom": 58, "magnetic_order": "ferromagnetic", "kind_of_order_is_decided_in_this_method": false}, "notes_on_the_results": {"notes": ["Another cut of this face gives 0.54 J/m², as the mean of its two sides.", "The remaining notes are on the crystal's structure and ground state.", "The crystal lies 58 meV per atom above another structure of this formula, one built by analogy with a form of Ba₅Bi₂As, in space group Pnma.", "The magnetic order is undecided, since a rougher run with opposed spins, which are slight within the atomic spheres, ended near or below parallel spins and wasn't followed up. DFT often gives a metal weak moments that the real one lacks, so this one's may not be real.", "The ground state's bands, in r²SCAN+rVV10, touch or overlap only slightly, and that functional can close a real gap."]}, "run_times": {"this_property": ["The learned potential PET-OMat, first guess at the structure, which DFT may not use (16 atoms): 12 s on 4 vCPUs (AMD EPYC).", "The learned potential PET-OMat, screening and relaxations of candidate slabs, 3 runs (at most 96 atoms): from 66 s (1 face) to 9.5 min (16 faces) on 16 vCPUs (AMD EPYC), summing to 12 min.", "r²SCAN+rVV10 relaxation in a fixed cell, 5 runs (spin-polarised, cell with vacuum): from 2.5 min (32 atoms, 20 k-points, 5 steps) to 20 min (64 atoms, 10 k-points, 11 steps) on 16 vCPUs, summing to 49 min.", "r²SCAN+rVV10 relaxation in a fixed cell (64 atoms, 12 k-points, spin-polarised, cell with vacuum, 8 steps): 23 min on 32 vCPUs (Intel Xeon).", "r²SCAN+rVV10 single point, 9 runs (spin-polarised): from 44 s (16 atoms, 294 k-points) to 12 min (64 atoms, 21 k-points, cell with vacuum) on 16 vCPUs, summing to 39 min.", "r²SCAN+rVV10 single point (64 atoms, 24 k-points, spin-polarised, cell with vacuum): 11 min on 32 vCPUs (Intel Xeon).", "r²SCAN+rVV10 single point with band energies (64 atoms, 24 k-points, bands at 14 k-points, spin-polarised, cell with vacuum): 17 min on 32 vCPUs (Intel Xeon).", "Together these used 54 vCPU-hours.", "These runs were for 5 cuts of its faces together."]}}